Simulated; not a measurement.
{"reaction": "Ru(vtms)(CO)4 → Ru(CO)4 + SiMe3(vinyl)", "what": "Loss of vtms from tetracarbonyl(vinyltrimethylsilane)ruthenium as a neutral molecule, in the gas", "ligands": {"vtms": "vinyltrimethylsilane", "CO": "carbonyl"}, "about": "Each species is calculated as one uncharged molecule in vacuum, in its lowest form found, whatever its form in a real solid, liquid or vapour. Molecules are chosen to fill series, and some have never been made.", "series": ["Loss of L from Ru(CO)4L as a neutral molecule, in the gas"], "method": {"program": "The DFT code, in Gaussian basis sets, with all electrons and scalar relativity (X2C).", "structures": "Shapes, conformers and spins were searched with the learned potential OrbMol-v2. The lowest few of each spin were then relaxed in PBE0-D3(BJ), which also gave the harmonic vibrations. That used x2c-TZVPPall on C and H, and the energies' basis on other atoms.", "energies": "Single points on those structures, each with a search for lower electronic states, in x2c-TZVPPall (quadruple zeta from K on) with added diffuse functions, and with no counterpoise correction. Open shells are unrestricted, and so is a singlet where that lowers it. Each species has the spin that is lowest in ωB97M-V, which is the main method. ωB97M(2) is a double hybrid. Its second-order term can fail badly for a partly filled d shell, above all in the first row.", "CCSD(T)": "On restricted Hartree–Fock orbitals, in x2c-TZVPPall, plus MP2's change on going to x2c-QZVPPall with added diffuse functions. Hf to Hg instead have cc-pwCVTZ-PP and cc-pwCVQZ-PP, with core potentials. The valence is correlated, with any shells just under it, and the rest is frozen. It isn't extrapolated to a complete basis.", "thermal_terms": "An ideal gas at 1 bar, of rigid rotors with PBE0-D3(BJ)'s unscaled harmonic vibrations. The entropy of modes under about 100 cm⁻¹ is damped by Grimme's formula. Only one conformer counts, so entropies and free energies of floppy molecules are rough. All the methods share these terms, and the spin–orbit shift.", "charges_and_bond_orders": "Intrinsic charges and spin populations come from the DFT code's own form of intrinsic atomic orbitals, and bond orders are Wiberg–Mayer indices in similar orbitals.", "spin_orbit_coupling": "Its shift is that of self-consistent two-component PBE0, in a triple-zeta basis with spin–orbit core potentials on heavy atoms. A light degenerate radical has its first-order lowering instead, and a free F, Cl or Br atom has its hydride's shift plus that lowering (an atom's from the DFT code's built-in PBE atom)."}, "check_against_measurements": "On 25 measured binding enthalpies of neutral ligands (mostly CO on transition metals, and amines and ethers on group 13), ωB97M-V is off by a mean of 13 kJ/mol (12%), and misses the marks that were set beforehand. Its changes between like molecules are 52% off, and 23 of the 27 clear ones have the right sign. The other methods' mean errors are PBE0-D3(BJ) 14% (a miss), r²SCAN-D4 17% (a miss), ωB97M(2) 27% (a miss), CCSD(T) 9.9% on 18. CCSD(T)'s leaves out 2 cases with a free Cu atom or opposed spins, withheld by a rule made after this check showed that such values can be far off.", "check_of_the_search": "Of 139 random reactions that were searched again, with 2.5 times the effort and other random starts, 0 of 263 species and 2 of 32 saddles came out over 4 kJ/mol lower. The largest fall in a barrier was 41 kJ/mol (13%). The reaction enthalpies moved by a mean of 0.1 kJ/mol (0.04%). That leaves out 1 whose repeat hadn't ended.", "products_less_reactants": {"enthalpy_at_298_K_kJ_per_mol": {"ωB97M-V": 128.0, "PBE0-D3(BJ)": 125.8, "r²SCAN-D4": 125.6, "ωB97M(2)": 144.1, "CCSD(T)": 132.7}, "agreement": "The 5 values agree on its sign. They span 19 kJ/mol, or 14% of ωB97M-V's.", "its_parts_kJ_per_mol": {"ωB97M-V electronic energy": 134.8, "spin–orbit shift": 0.0, "PBE0-D3(BJ) zero-point energy": -8.2, "heating to 298 K": 1.4}, "PBE0-D3(BJ)_entropy_at_298_K_J_per_mol_K": 198, "ωB97M-V_Gibbs_energy_at_1_bar_kJ_per_mol": {"298 K": 69, "500 K": 27, "700 K": -14}, "D3(BJ)_dispersion's_part_of_PBE0's_value_kJ_per_mol": 26.0}, "the_broken_bond_in_PBE0-D3(BJ)": {"ligand": "vtms", "binds": "by 2 of its 2 possible donor atoms", "distances_Å": {"Ru–C": [2.219, 2.246]}, "sum_of_those_bonds'_orders": 0.8, "ligand's_intrinsic_charge_e": -0.27, "ligand's_Bader_charge_e": -0.17, "electronic_energy_to_part_the_unrelaxed_fragments_kJ_per_mol": 237, "their_relaxation_afterwards_kJ_per_mol": {"the rest": -50, "the ligand": -54}}, "ceilings_on_the_rate": {"method": "A rough ceiling, as no path was searched: the equilibrium constant, times the rate at which the two products would rejoin if every collision of hard spheres 5 Å across did so, and at most kT/h. A barrier to rejoining, a change of spin or the need to line up makes the real rate lower, perhaps by powers of ten. It's the forward rate alone, in the high-pressure limit, so a small molecule at a reactor's pressure can be far slower, and a surface far faster. The rates aren't checked against measurements, and an error of 10 kJ/mol changes one 8-fold at 300 °C. The methods share their entropies, whose error can be tenfold too, and isn't in the spread.", "200 °C": {"log10_of_the_rate_per_s": {"ωB97M-V": 6.0, "PBE0-D3(BJ)": 6.3, "r²SCAN-D4": 6.3, "ωB97M(2)": 4.3, "CCSD(T)": 5.5}, "spread_across_methods_in_powers_of_ten": 2.0, "in_ωB97M-V": {"set_by": "the products' parting", "ΔH_kJ_per_mol": 126, "log10_of_the_prefactor_of_exp(−ΔH/RT)_per_s": 20.0}}, "300 °C": {"log10_of_the_rate_per_s": {"ωB97M-V": 8.5, "PBE0-D3(BJ)": 8.7, "r²SCAN-D4": 8.7, "ωB97M(2)": 7.0, "CCSD(T)": 8.1}, "spread_across_methods_in_powers_of_ten": 1.7, "in_ωB97M-V": {"set_by": "the products' parting", "ΔH_kJ_per_mol": 125, "log10_of_the_prefactor_of_exp(−ΔH/RT)_per_s": 19.9}}, "400 °C": {"log10_of_the_rate_per_s": {"ωB97M-V": 10.2, "PBE0-D3(BJ)": 10.4, "r²SCAN-D4": 10.4, "ωB97M(2)": 9.0, "CCSD(T)": 9.9}, "spread_across_methods_in_powers_of_ten": 1.4, "in_ωB97M-V": {"set_by": "the products' parting", "ΔH_kJ_per_mol": 123, "log10_of_the_prefactor_of_exp(−ΔH/RT)_per_s": 19.8}}}, "species": [{"species": "Ru(vtms)(CO)4", "name": "tetracarbonyl(vinyltrimethylsilane)ruthenium", "formula": "C9H12O4RuSi", "spin": "singlet", "spins_tried": ["singlet", "triplet"], "starts_relaxed": {"by the learned potential": 38, "by DFT, until clearly higher": 3}, "in_PBE0-D3(BJ)": {"bonds_to_the_centre": [{"ligand": "vtms", "count": 1, "binds": "by 2 of its 2 possible donor atoms", "distances_Å": {"Ru–C": [2.219, 2.246]}, "sum_of_those_bonds'_orders": 0.8, "ligand's_intrinsic_charge_e": -0.27}, {"ligand": "CO", "count": 3, "distances_Å": {"Ru–C": 1.934}, "bond_order": 0.8, "relaxed_force_constant_N_per_m": 241, "ligand's_intrinsic_charge_e": -0.05}, {"ligand": "CO", "count": 1, "distances_Å": {"Ru–C": 1.921}, "bond_order": 0.83, "relaxed_force_constant_N_per_m": 260, "ligand's_intrinsic_charge_e": -0.11}], "angles_degrees": {"C–Ru–C": [89, 91, 92, 111, 177], "C–Ru–vtms": [86, 92, 125]}, "centre's_charge_e": {"intrinsic": 0.57, "Bader": 0.75}, "dipole_moment_D": 1.44, "highest_filled_level_eV": -6.61, "orbital_gap_eV": 5.15, "zero_point_energy_kJ_per_mol": 496.6, "entropy_at_298_K_J_per_mol_K": 605, "strongest_harmonic_infrared_bands_[cm⁻¹,km/mol]": [[633, 130], [864, 195], [2096, 1122], [2117, 1814], [2196, 205]], "atoms_Å": "Ru 0.000 0.000 0.000; C -0.297 0.065 2.198; C -0.669 1.332 1.680; Si -2.413 2.020 1.698; C -2.995 2.577 0.008; C -2.380 3.514 2.833; C -3.597 0.751 2.408; H -1.064 -0.635 2.508; H 0.641 -0.060 2.726; H 0.083 2.113 1.783; H -3.145 1.738 -0.673; H -2.270 3.253 -0.451; H -3.945 3.112 0.091; H -3.373 3.960 2.923; H -2.041 3.241 3.834; H -1.704 4.283 2.449; H -4.599 1.183 2.466; H -3.670 -0.158 1.811; H -3.300 0.469 3.421; C -1.756 -0.781 -0.215; O -2.766 -1.274 -0.370; C 1.750 0.759 0.324; O 2.768 1.210 0.544; C 0.780 -1.713 -0.384; O 1.254 -2.722 -0.620; C -0.206 1.030 -1.620; O -0.318 1.629 -2.582"}}, {"species": "Ru(CO)4", "name": "tetracarbonylruthenium", "formula": "C4O4Ru", "spin": "singlet", "spins_tried": ["singlet", "triplet"], "starts_relaxed": {"by the learned potential": 22, "by DFT, until clearly higher": 2}, "in_PBE0-D3(BJ)": {"bonds_to_the_centre": [{"ligand": "CO", "count": 2, "distances_Å": {"Ru–C": 1.939}, "bond_order": 0.83, "relaxed_force_constant_N_per_m": 220, "ligand's_intrinsic_charge_e": -0.02}, {"ligand": "CO", "count": 2, "distances_Å": {"Ru–C": 1.909}, "bond_order": 0.94, "relaxed_force_constant_N_per_m": 242, "ligand's_intrinsic_charge_e": -0.09}], "angles_degrees": {"C–Ru–C": [92, 141, 168]}, "centre's_charge_e": {"intrinsic": 0.21, "Bader": 0.61}, "dipole_moment_D": 0.98, "highest_filled_level_eV": -6.85, "orbital_gap_eV": 3.72, "zero_point_energy_kJ_per_mol": 86.2, "entropy_at_298_K_J_per_mol_K": 409, "strongest_harmonic_infrared_bands_[cm⁻¹,km/mol]": [[395, 57], [592, 73], [613, 57], [2081, 1860], [2114, 2172]], "atoms_Å": "Ru 0.000 0.000 0.000; C -1.089 0.712 1.438; O -1.777 1.059 2.270; C 1.419 -0.431 1.202; O 2.346 -0.505 1.862; C -0.561 1.379 -1.195; O -0.722 2.298 -1.850; C 0.827 -1.002 -1.440; O 1.247 -1.646 -2.273"}}, {"species": "SiMe3(vinyl)", "name": "vinyltrimethylsilane", "formula": "C5H12Si", "smiles": "C=C[Si](C)(C)C", "spin": "singlet"}], "run_times": ["search over shapes, conformers and spins, with the learned potential OrbMol-v2, 3 runs (9 to 27 atoms): 61 to 376 s each on 4 vCPUs (AMD EPYC).", "PBE0-D3(BJ) relaxations and vibrations, in the DFT code (27 atoms): 652 s on 16 vCPUs (AMD EPYC).", "single points in four functionals, with PBE0's charges and bond orders, in the DFT code (27 atoms): 178 s on 16 vCPUs (AMD EPYC).", "PBE0-D3(BJ) relaxations and vibrations, in the DFT code (9 atoms): 430 s on 4 vCPUs (AMD EPYC).", "single points in four functionals, with PBE0's charges and bond orders, in the DFT code, 2 runs (9 atoms): 172 to 379 s each on 4 vCPUs (AMD EPYC, Intel Xeon).", "PBE0-D3(BJ) relaxation along soft imaginary modes, and vibrations, in the DFT code (9 atoms): 1,158 s on 4 vCPUs (Intel Xeon).", "PBE0-D3(BJ) relaxations and vibrations, in the DFT code (18 atoms): 46 s on 8 vCPUs (AMD EPYC).", "single points in four functionals, with PBE0's charges and bond orders, in the DFT code (18 atoms): 44 s on 8 vCPUs (AMD EPYC).", "PBE0 single points without and with spin–orbit coupling, in the DFT code (27 atoms): 25 s on 8 vCPUs (AMD EPYC).", "CCSD(T) in a triple-zeta basis, and MP2 in a quadruple-zeta one, in the DFT code (27 atoms): 99 s on one H100.", "PBE0 single points without and with spin–orbit coupling, in the DFT code, 2 runs (9 to 18 atoms): 8 to 28 s each on 4 vCPUs (AMD EPYC, Intel Xeon).", "CCSD(T) in a triple-zeta basis, and MP2 in a quadruple-zeta one, in the DFT code, 2 runs (9 to 18 atoms): 98 to 117 s each on 16 vCPUs (AMD EPYC).", "PBE0-D3(BJ) single points of the two unrelaxed fragments, in the DFT code (9 atoms): 16 s on 8 vCPUs (AMD EPYC)."]}